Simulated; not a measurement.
{"formula": "Y2BeO4", "space_group": "Pnma", "property": "dielectric response", "method": {"name": "r²SCAN perturbation theory, at 0 K", "program": "dft", "known_error": "In our tests against measurements, in r²SCAN, electronic permittivities of main-group and closed-shell compounds were typically 4% too high (65 crystals), and static ones under 20 were 4% off (85, mostly measured at room temperature)."}, "notes": ["The indices and the reflectance, at normal incidence, hold well below the gap and above the vibrations, and the polarisability is by Clausius and Mossotti's relation. A single permittivity is a mean over directions, and the single index and the reflectance follow from the mean electronic permittivity. The principal indices are listed lowest first, and the birefringence is their spread.", "Tensors have x along a and y in the plane of a and b, and a Born tensor is that of the atom at its site's listed position, with a row for each direction of the field. An element's sites are numbered in the structure's order.", "The listed frequencies are harmonic, at Γ and transverse, with each degenerate set given once. Stability away from Γ wasn't calculated.", "The remaining notes are on the crystal's structure and ground state.", "The gap in r²SCAN is typically 20 to 30% too narrow, by our tests."], "values": {"static_permittivity": 13.0, "electronic_permittivity": 3.52, "ionic_permittivity": 9.51, "refractive_index": 1.88, "principal_refractive_indices": [1.86, 1.874, 1.892], "birefringence": 0.032, "reflectance_below_the_gap": 0.093, "electronic_polarisability_Å3_per_formula_unit": 9.9, "static_permittivity_tensor": [[10.5, 0, 0], [0, 13.2, 0], [0, 0, 15.5]], "electronic_permittivity_tensor": [[3.51, 0, 0], [0, 3.58, 0], [0, 0, 3.46]], "born_charges_e": [{"site": "Y1", "mean": 3.69, "tensor": [[3.64, 0, -0.49], [0, 3.97, 0], [-0.51, 0, 3.47]]}, {"site": "Y2", "mean": 3.66, "tensor": [[3.68, 0, 0.29], [0, 3.93, 0], [0.4, 0, 3.36]]}, {"site": "Be", "mean": 1.69, "tensor": [[2.11, 0, 0.14], [0, 0.75, 0], [0.16, 0, 2.22]]}, {"site": "O1", "mean": -2.43, "tensor": [[-2.15, 0, 0.2], [0, -2.42, 0], [0.05, 0, -2.74]]}, {"site": "O2", "mean": -2.21, "tensor": [[-2.54, 0, -0.16], [0, -2.16, 0], [-0.18, 0, -1.92]]}, {"site": "O3", "mean": -2.21, "tensor": [[-2.3, 0, -0.13], [0, -2.01, 0], [-0.04, 0, -2.33]]}, {"site": "O4", "mean": -2.19, "tensor": [[-2.44, 0, 0.07], [0, -2.07, 0], [-0.01, 0, -2.07]]}], "infrared_active_frequencies_cm-1": [75, 128, 134, 137, 148, 180, 202, 237, 238, 278, 306, 317, 326, 334, 354, 382, 394, 419, 423, 464, 504, 506, 519, 526, 565, 570, 721, 733, 887, 963, 1002, 1083], "permittivity_that_each_adds": [0.04, 0.65, 0.0, 0.03, 1.76, 0.0, 0.33, 0.12, 2.21, 0.03, 0.16, 1.84, 0.04, 0.15, 0.63, 0.0, 0.39, 0.14, 0.19, 0.04, 0.0, 0.09, 0.01, 0.25, 0.01, 0.0, 0.0, 0.0, 0.21, 0.05, 0.12, 0.01], "other_optical_frequencies_cm-1": [79, 87, 90, 98, 106, 108, 115, 141, 148, 156, 168, 211, 212, 233, 241, 256, 257, 285, 286, 290, 291, 303, 311, 315, 335, 340, 345, 369, 380, 397, 402, 403, 429, 430, 486, 495, 525, 528, 528, 530, 537, 586, 592, 719, 729, 902, 979, 1002, 1056], "highest_polar_longitudinal_frequency_cm-1": 1091}, "structure": {"cell": {"a": 10.402, "b": 3.535, "c": 9.884}, "sites": [["Y", "4c", 0.0902, 0.25, 0.1769], ["Y", "4c", 0.1165, 0.25, 0.5887], ["Be", "4c", 0.1951, 0.25, 0.8741], ["O", "4c", 0.0142, 0.25, 0.3853], ["O", "4c", 0.0467, 0.25, 0.8511], ["O", "4c", 0.2502, 0.25, 0.0176], ["O", "4c", 0.279, 0.25, 0.7446]], "relaxed_in": "r²SCAN", "starting_structure": "a measured one from the Crystallography Open Database"}, "ground_state": {"method": "r²SCAN", "program": "dft", "energy_above_hull_meV_per_atom": 29, "magnetic_order": "none"}, "notes_on_the_results": {"notes": ["Of the 9.51 that the ions add to the mean permittivity, 2.21 comes from the vibration at 238 cm⁻¹ (kinetic energy 64% O, 22% Y and 14% Be), 1.84 from that at 317 cm⁻¹ (61% O and 31% Y) and 1.76 from that at 148 cm⁻¹ (50% O and 48% Y). The lowest vibration that adds 0.1 or more is at 128 cm⁻¹ (76% Y and 23% O), and adds 0.65. The polar vibrations' mean frequency, weighted by what each adds and taken over inverse squares, is 215 cm⁻¹.", "The lowest optical vibration's kinetic energy is 65% Y and 34% O, and the highest one's 73% Be and 26% O.", "The structure's symmetry forbids piezoelectricity."]}, "run_times": {"this_property": ["r²SCAN DFPT Γ-point phonons, permittivity and Born charges with their ground state (28 atoms, 32 k-points, further k-points of its own for the field's response): 67 s on 16 vCPUs (Intel Xeon)."]}}